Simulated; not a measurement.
{"formula": "NaMgIrH4", "space_group": "P2_1/m", "property": "spin–orbit splittings at the band edges", "method": {"name": "r²SCAN with spin–orbit coupling", "program": "dft", "known_error": "In our tests on 11 semiconductors with no atom heavier than tellurium, r²SCAN's split-off energies were typically 5% under the measured ones (in Carrier and Wei, arXiv:cond-mat/0403409), while its gaps are usually too narrow, and its spin splittings have had only one test against measurement (Sakano et al., arXiv:1205.3005)."}, "notes": ["The bands, and so the gap, were made self-consistent with spin–orbit coupling, with no atom moved.", "The crystal has an inversion, which with time reversal keeps every level twofold, so no band's spins are split.", "Coordinates of k are in the reciprocal axes of the conventional cell.", "The remaining notes are on the crystal's structure and ground state.", "The gap in r²SCAN is typically 20 to 30% too narrow, by our tests."], "values": {"r²SCAN_gap_without_the_coupling_eV": 1.22, "r²SCAN_gap_with_the_coupling_eV": 1.21, "valence_top_at": "zone-boundary point k = (0.5, 0, −0.5)", "conduction_bottom_at": "near k = (0.5, 0.38, −0.5)", "valence_spin_splitting_meV": 0, "valence_spin_splitting_coefficient_α_eV_Å": 0, "conduction_spin_splitting_meV": 0, "conduction_spin_splitting_coefficient_α_eV_Å": 0}, "structure": {"cell": {"a": 5.333, "b": 4.818, "c": 6.188, "beta": 101.63}, "sites": [["Na", "2e", 0.1265, 0.25, 0.3869], ["Mg", "2e", 0.6643, 0.25, 0.9608], ["Ir", "2e", 0.1309, 0.25, 0.8878], ["H", "2e", 0.3551, 0.25, 0.1139], ["H", "2e", 0.8693, 0.25, 0.684], ["H", "4f", 0.2603, 0.0182, 0.7495]], "relaxed_in": "r²SCAN", "starting_structure": "a calculated one from the Alexandria database"}, "ground_state": {"method": "r²SCAN", "program": "dft", "energy_above_hull_meV_per_atom": 39, "magnetic_order": "none"}, "notes_on_the_results": {"notes": ["Without the coupling, neither edge is a threefold level that lies clear of the other bands, so no split-off energy is given."]}, "run_times": {"this_property": ["r²SCAN+SOC single point with band energies (14 atoms, 60 k-points, with a search for the band edges over many further k-points): 11 s on 16 vCPUs (Intel Xeon)."]}}